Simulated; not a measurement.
{"formula": "RbCdBrCl2", "space_group": "P4/mmm", "property": "electric field gradients and quadrupole couplings", "method": {"name": "r²SCAN+rVV10", "program": "dft", "known_error": "In our tests on 74 crystals, 83 quadrupole couplings of various elements lay typically 10% from the measured ones, and within 25% four times in five, though small ones can be far off."}, "notes": ["The gradients are for atoms at rest. Vzz is the tensor's principal value of largest size. A coupling is the size of eQVzz/h, for the isotope's tabulated quadrupole moment Q (Stone, IAEA, INDC(NDS)-0833, 2021).", "The remaining notes are on the crystal's structure and ground state.", "The gap of a halide in r²SCAN+rVV10 is typically 25 to 35% too narrow, by our tests."], "structure": {"cell": {"a": 5.182, "c": 5.461}, "sites": [["Rb", "1a", 0, 0, 0], ["Cd", "1d", 0.5, 0.5, 0.5], ["Br", "1c", 0.5, 0.5, 0], ["Cl", "2e", 0, 0.5, 0.5]], "relaxed_in": "r²SCAN+rVV10", "starting_structure": "a calculated one from the Alexandria database"}, "values": {"sites": {"Rb": {"Vzz_1e21_V_per_m2": 0.59, "asymmetry": 0.0, "isotope": "87Rb", "quadrupole_coupling_size_MHz": 1.91, "highest_NQR_line_MHz": 0.954}, "Cd": {"Vzz_1e21_V_per_m2": 1.79, "asymmetry": 0.0}, "Br": {"Vzz_1e21_V_per_m2": 23.9, "asymmetry": 0.0, "isotope": "79Br", "quadrupole_coupling_size_MHz": 179, "highest_NQR_line_MHz": 89.3}, "Cl": {"Vzz_1e21_V_per_m2": 12.5, "asymmetry": 0.04, "Vzz_axis": "at right angles to c (towards a neighbouring Cd)", "isotope": "35Cl", "quadrupole_coupling_size_MHz": 24.7, "highest_NQR_line_MHz": 12.3}}}, "ground_state": {"method": "r²SCAN+rVV10", "program": "dft", "energy_above_hull_meV_per_atom": 36, "magnetic_order": "none"}, "notes_on_the_results": {"notes": ["Among the atoms of Cl, Vzz lies along 2 different directions.", "By Löwdin's projections, Cl's p orbital along the axis of Vzz holds 1.80 electrons, and the two across it 1.96 each on average. These counts move charge from anions to cations, so they compare only between sites with like neighbours, and to about 0.03 electron. In our tests an imbalance of under 0.2 electron followed the gradient poorly."]}, "run_times": {"this_property": ["r²SCAN+rVV10 single point with electric field gradients (5 atoms, 250 k-points): 11 s on 4 vCPUs (Intel Xeon).", "r²SCAN+rVV10 single point (5 atoms, 250 k-points): 12 s on 4 vCPUs (Intel Xeon).", "Together these used 92 vCPU-seconds."]}}